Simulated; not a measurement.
{"what": "Modifying a surface, as before an etch: added I, on bare TiN(100)", "coverage": "1 I atom in the cell, which is 1.4 per nm², or 1/8 for each (1×1) cell of the unreconstructed face", "series": "The coverage changes, through 1, 2, 4, 6 and 8 in the cell.", "method": "Plane-wave PAW DFT in our DFT code, with a smooth cutoff centred on 570 eV, a shifted 4×4 mesh, a dipole correction, and Gaussian smearing of 0.2 eV, extrapolated to zero. Slabs and gases were relaxed in r²SCAN+rVV10. RPBE and rev-vdW-DF2 are single points on the r²SCAN+rVV10 structures and lattice, and of those only rev-vdW-DF2 has dispersion. The cell keeps the untreated lattice, so a modified layer can be strained. Energies have no zero-point, thermal or spin–orbit terms, and none is a barrier. Each slab's energy had a search for lower electronic states, spin-polarised ones included. Each gas is the lowest of a few shapes, in each functional's own lowest spin, which needn't be the measured ground state.", "starting_surface": "Ti₃₂N₃₂, over 71.4 Å². The slab was cut from the bulk crystal, with 4 atomic layers. The lowest 2 are held at the bulk's places.", "search": "Basin hopping with short anneals, on the learned potentials PET-MAD-XS and PET-MAD-S (1.6), which have no spin, tried 5,739 structures, with the added atoms on the surface, in its bonds and beneath it. The lowest structures with other added elements were also tried here, first on a learned potential. The surface's own atoms could move, but none was added or lost. A structure didn't count if a molecule had come off, if two like added atoms had bonded, if one lay among the held atoms, or if it stood over 6 Å above the starting top. DFT calculated 1 of them and relaxed 1, with PET-MAD-S choosing the optimiser's steps. DFT ranked them without spin, apart from the few that had a search for lower states. The lowest in this cell needn't be the real surface's form, nor one that it can reach.", "known_errors": "This surface's values haven't been checked against measurements. On elemental metals, r²SCAN+rVV10 overbound 14 measured adatoms by a mean 12% of their bonds (0.41 eV), and RPBE erred by 5%. Against nine measured enthalpies of reactions among main-group gases, the bare electronic energies were off by a mean 2% (0.16 eV) in r²SCAN+rVV10, 8% in RPBE, 5% in rev-vdW-DF2 and 2% in HSE06. Against four of tungsten's fluorides, which also lack spin–orbit coupling, r²SCAN+rVV10 overbound by a mean 7% (0.9 eV). Removal energies haven't been checked against measurements, and aren't etch rates. They can jump by several eV between coverages, with how well the hole heals. Of about 1,600 whose remaining atoms another calculation also reached, a fifth were over 10% lower with the rest in its lowest known form. RPBE's removal energies can be far below the others'. In one test each on Si, TiN and HfO₂, relaxing the slabs in RPBE at its own volume raised them by 1, 5 and 19% (up to 0.65 eV), which closed under a fifth of that difference. A second search, twice as hard and from another seed, ended over 0.05 eV a cell above or below the first in 3 of 78 plain overlayers, and in 33 of 76 rebuilt layers. Those 33 differed by a median 3% of the mean reaction energy (0.04 eV), and four by over 10%. On the same structures and one k-point, VASP differed from our DFT code by a mean 0.7% in both 173 reaction energies (0.01 eV) and 100 removal energies (0.03 eV). We relaxed six structures on this face again in r²SCAN+rVV10, on a slab with two more free layers. That raised their mean reaction energies by 1 to 5% (0.05 to 0.13 eV), and moved their changes of the work function by at most 4%.", "lowest_structure_in_r²SCAN+rVV10": "The added atoms lie on the surface, and break none of its back bonds.", "reaction_energies_eV (negative is downhill)": [{"reaction": "1/2 I₂(g) → I(surface)", "mean_from_the_starting_surface": {"r²SCAN+rVV10": -2.12, "RPBE": -1.49, "rev-vdW-DF2": -1.8}, "methods_on_its_sign": "they agree"}, {"reaction": "I(g) → I(surface)", "mean_from_the_starting_surface": {"r²SCAN+rVV10": -3.16, "RPBE": -2.48, "rev-vdW-DF2": -2.92}, "methods_on_its_sign": "they agree"}, {"reaction": "HI(g) → I(surface) + 1/2 H₂(g)", "mean_from_the_starting_surface": {"r²SCAN+rVV10": -2.07, "RPBE": -1.45, "rev-vdW-DF2": -1.79}, "methods_on_its_sign": "they agree"}], "taking_off_an_atom": {"about": "The energy to take one atom of the surface into the gas, alone or with ligands from within 5 Å. PET-MAD-S ranked up to 12 unlike atoms that have enough within that reach, mostly with only their own and the nearest others, and DFT relaxed what the easiest of those left behind. That had no further search, so each value is an upper bound on its reaction's energy in this cell. A lone atom was taken from a modified site. Bonds and moves are net changes, since a like atom can drop into the hole. Only these products were tried.", "from_this_surface": [{"leaves_as": "TiI(g)", "its_unpaired_electrons_in_r²SCAN+rVV10": 3, "energy_eV": {"r²SCAN+rVV10": 8.0, "RPBE": 7.0, "rev-vdW-DF2": 8.37}, "methods_on_the_sign": "they agree", "bonds_cut": {"Ti–N": 5}, "its_ligands": "It had 1 of its 1 ligand already.", "atoms_tried": 2, "largest_move_of_the_rest_Å": 0.09}], "from_the_starting_surface": [{"leaves_as": "Ti(g)", "its_unpaired_electrons_in_r²SCAN+rVV10": 4, "energy_eV": {"r²SCAN+rVV10": 8.52, "RPBE": 8.07, "rev-vdW-DF2": 9.17}, "methods_on_the_sign": "they agree", "bonds_cut": {"Ti–N": 5}, "atoms_tried": 1, "largest_move_of_the_rest_Å": 0.13}]}, "the_modified_layer": {"about": "All in r²SCAN+rVV10, as means over each group. For the surface's own atoms, two numbers are the values before and after the modification. Bonds are judged by distance. A back bond joins two of the starting surface's atoms, other than H and terminal groups, and counts as broken once it's 25% longer or another atom has gone into it. ICOHP (more negative for a stronger covalent bond, and not a bond energy) and the bond order ICOBI come from our DFT code's own, still provisional projection, and compare only between bonds of the same elements. Bader's charges are left out where their basins are in doubt. Löwdin's depend on the projection, and show only trends.", "added_atoms": [{"atoms": "1 I, bonded to 1 Ti", "height_over_those_Å": 2.77, "Bader_charge_e": -0.64, "Löwdin_charge_e": -0.43, "I–Ti": {"length_Å": 2.768, "ICOHP_eV": -2.84, "ICOBI": 0.62}}], "lowest_and_highest_added_atom_over_the_starting_top_Å": [2.79, 2.79], "mean_distance_to_the_nearest_like_added_atom_Å": {"I": 8.45}, "the_surface's_atoms": [{"atoms": "1 Ti, bonded to 1 I of the added atoms", "rise_Å": 0.18, "Bader_charge_e": [1.84, 1.9], "change_of_Löwdin_charge_e": -0.01, "back_bonds_an_atom": {"before": 5.0, "kept": 5.0}, "kept_back_bonds": {"to": "N", "length_Å": [2.092, 2.133], "ICOHP_eV": [-3.52, -3.15], "ICOBI": [0.578, 0.502]}}], "broken_back_bonds_in_the_cell": 0}, "levels_eV": {"work_function_before_and_after": {"r²SCAN+rVV10": [2.8, 4.57], "RPBE": [2.63, 4.4], "rev-vdW-DF2": [3.19, 4.78]}, "its_change": {"r²SCAN+rVV10": 1.77, "RPBE": 1.77, "rev-vdW-DF2": 1.59}}, "other_structures": {"others_that_r²SCAN+rVV10_relaxed_to_within_0.01_to_0.2_eV_a_cell": 0}, "structure": {"about": "Relaxed in r²SCAN+rVV10, in Cartesian Å, and without its 32 deepest atoms.", "cell": [[8.449, 0.0, 0.0], [0.0, 8.449, 0.0], [0.0, 0.0, 26.0]], "added": ["I 4.23 8.44 11.17"], "others": ["Ti 4.22 8.45 8.40", "N 2.11 4.22 8.38", "N 6.33 4.22 8.38", "N 0.00 6.34 8.38", "N 0.00 2.11 8.38", "N 2.10 0.00 8.33", "N 4.22 2.13 8.33", "N 4.22 6.32 8.33", "N 6.35 0.00 8.33", "Ti 2.12 2.11 8.24", "Ti 6.33 6.34 8.24", "Ti 6.33 2.11 8.24", "Ti 2.12 6.34 8.24", "Ti 0.00 4.22 8.24", "Ti 0.00 0.00 8.23", "Ti 4.22 4.23 8.23", "N 4.22 0.00 6.26", "N 2.11 2.11 6.24", "N 2.11 6.34 6.24", "N 6.34 6.34 6.24", "N 6.34 2.11 6.24", "N 0.00 0.00 6.24", "N 4.22 4.22 6.24", "N 0.00 4.22 6.24", "Ti 6.34 4.22 6.22", "Ti 0.00 6.34 6.22", "Ti 0.00 2.11 6.22", "Ti 2.11 4.22 6.22", "Ti 4.22 2.09 6.21", "Ti 2.14 0.00 6.21", "Ti 6.31 0.00 6.21", "Ti 4.22 6.36 6.21"]}, "run_times": ["r²SCAN+rVV10 relaxation of the starting surface in our DFT code, with other functionals' single points (64 atoms): 906 s on 16 vCPUs (AMD EPYC).", "r²SCAN+rVV10 relaxations of a gas in our DFT code, with other functionals' single points, 6 runs (1 to 2 atoms): 29 to 2,427 s each on 8 vCPUs (AMD EPYC).", "relaxations with the treatment undone, on the learned potential PET-MAD-S (1.6): 19 s on 32 vCPUs (Intel Xeon).", "r²SCAN+rVV10 relaxations of the surfaces that products leave behind, in our DFT code, with other functionals' single points, 2 runs (63 atoms): 399 to 1,591 s each on 32 vCPUs (AMD EPYC, Intel Xeon).", "basin hopping on the learned potentials PET-MAD-XS and PET-MAD-S (1.6), 2 runs (65 atoms): 556 to 617 s each on 16 vCPUs (Intel Xeon).", "r²SCAN+rVV10 relaxations of a coverage's candidates in our DFT code, with other functionals' single points (65 atoms): 723 s on 32 vCPUs (AMD EPYC).", "relaxations with a learned potential, and not DFT (65 atoms): 1 s on one shared H100.", "a look for atoms to remove, on the learned potential PET-MAD-S (1.6): 12 s on 32 vCPUs (AMD EPYC 9755)."]}